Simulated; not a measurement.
{"formula": "LiBa2ReN4", "space_group": "P2_1/m", "property": "orbital make-up of the electronic states", "method": {"name": "r²SCAN, with Löwdin's projections of the states", "program": "our DFT code", "known_error": "In our tests on 61 crystals, our DFT code and VASP agreed within 0.05 eV on a centre and 1 point on a share nine times in ten, but another choice of orbitals often changes a share by 10 to 60% of itself, and typically moves a centre by 0.1 eV, or by 0.3 for an early metal's d and 0.7 for a metal's p."}, "notes": ["Our DFT code projects the states on free atoms' orbitals, made orthogonal by Löwdin's method, and our own script averages over energy, so counts and shares are approximate.", "A shell's centre is the mean energy of the middle 80% of its filled states, over all its element's atoms, and its marks are the means around their 10% and 90% points. Its count includes its share of the bonds, so a formally empty shell has one too.", "What a shell has below the lowest energy that is counted, as in the 2s bands of N, O and F, is left out, so its count can be short.", "Energies are from the valence-band top, and states are counted down to −12 eV, or −17 for Ba 5p. A shell may have gaps between its marks, so its centre is a mean and needn't be a level. Weight in a distant band can pull a mark far out, and the centre too.", "The shares of the highest filled and the lowest empty state are means over any states that are degenerate with them. Those within 0.3 eV can differ, since a flatter band nearby can outweigh that state.", "The rest of the states lies in shells that aren't named, such as most elements' outer s, or in no orbital, as between the atoms. Most metals' empty p shells aren't projected on, so their neighbours' counts and shares take in part of that weight.", "The empty d shell of Ba is projected on for the shares, and not for the counts.", "The d shell of Ba is wide enough to take in part of the neighbours' states, so its weight in the filled states can be too high.", "These states are calculated without spin–orbit coupling, which would split Ba 5p and Re 5d.", "The remaining notes are on the crystal's structure and ground state.", "The gap in r²SCAN is typically 20 to 30% too narrow, by our tests."], "structure": {"cell": {"a": 6.54, "b": 6.002, "c": 7.485, "beta": 109.71}, "sites": [["Li", "2e", 0.15, 0.25, 0.3644], ["Ba", "2e", 0.6912, 0.25, 0.4217], ["Ba", "2e", 0.7647, 0.25, 0.946], ["Re", "2e", 0.2073, 0.25, 0.7861], ["N", "2e", 0.3727, 0.25, 0.0337], ["N", "2e", 0.3793, 0.25, 0.6343], ["N", "4f", 0.032, 0.0077, 0.7347]], "relaxed_in": "r²SCAN", "starting_structure": "a calculated one from the Materials Project"}, "values": {"filled_shells": {"Ba 5p": {"electrons_per_atom": 6.0, "centre_eV": -11.65, "lower_mark_eV": -12.9, "upper_mark_eV": -10.8}, "Re 5d": {"electrons_per_atom": 4.5, "centre_eV": -3.86, "lower_mark_eV": -5.7, "upper_mark_eV": -3.5}, "N 2p": {"electrons_per_atom": 4.3, "centre_eV": -1.93, "lower_mark_eV": -4.0, "upper_mark_eV": -0.3}}, "shares_within_0.3_eV_of_the_valence_band_top_percent": {"N 2p": 91, "Ba 5d": 5, "the rest": 4}, "shares_within_0.3_eV_of_the_conduction_band_bottom_percent": {"Ba 5d": 43, "Re 5d": 29, "N 2p": 17, "the rest": 12}, "shares_of_the_highest_filled_state_percent": {"N 2p": 94, "Ba 5d": 4, "the rest": 2}, "shares_of_the_lowest_empty_state_percent": {"Ba 5d": 43, "Re 5d": 30, "N 2p": 14, "the rest": 12}}, "ground_state": {"method": "r²SCAN", "program": "our DFT code", "energy_above_hull_meV_per_atom": 0, "magnetic_order": "none"}, "notes_on_the_results": {"notes": ["The highest energy at which Ba 5p holds most of the states is −10.93 eV, and the next band begins 6.55 eV above that."]}, "run_times": {"this_property": ["Our DFT code, r²SCAN single point with density of states, 2 runs (16 atoms, 4×4×4 k-mesh, 648-point k-mesh for the density of states): 30 to 32 s each on 16 vCPUs (AMD EPYC).", "Of these, the runs added for the analysis of the shells (methods run: r²SCAN) used 8.5 vCPU-minutes.", "Of these, the runs added for the analysis of the band edges (methods run: r²SCAN) used 8.0 vCPU-minutes.", "A calculation may also rest on runs that weren't added for it."]}}